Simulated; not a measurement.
{"formula": "Mg14MnFeO16", "space_group": "Pmmm", "property": "band gap and magnetic moments under pressure", "method": {"name": "r²SCAN+U (U = 1.7 eV on Mn and 2.5 eV on Fe), from cells of slightly less and more volume with the shape and atoms relaxed, at 0 K", "program": "dft", "known_error": "In our tests of r²SCAN on nine mostly stiff crystals without moments, the gap's dE/d ln V was on average 1.0 eV from the measured one and its dE/dP 7 meV per GPa, though a soft crystal's error per GPa can be many times that, and those tests say nothing of a magnet's slopes."}, "notes": ["The remaining notes are on the crystal's structure and ground state.", "In our tests on oxides, the gap in r²SCAN with a U missed measured ones by 0.5 eV on average, and was about as often too wide as too narrow.", "r²SCAN+U can choose the wrong magnetic order, or give one to a crystal that really has none."], "caution": "The crystal's structure or ground state is in some doubt; see the notes after the results.", "values": {"gap_slope_with_pressure_meV_per_GPa": 38.0, "gap_slope_with_log_volume_eV": -6.3, "least_direct_gap_slope_with_log_volume_eV": null, "log_moment_slope_with_log_volume": 0.08, "hydrostatic_bulk_modulus_GPa": 166}, "structure": {"cell": {"a": 4.243, "b": 8.442, "c": 8.485}, "sites": [["Mg", "1a", 0, 0, 0], ["Mg", "1e", 0, 0.5, 0], ["Mg", "2o", 0.5, 0.2507, 0], ["Mg", "2p", 0.5, 0.2521, 0.5], ["Mg", "2s", 0.5, 0, 0.2476], ["Mg", "2t", 0.5, 0.5, 0.2501], ["Mg", "4u", 0, 0.2513, 0.2473], ["Mn", "1c", 0, 0, 0.5], ["Fe", "1g", 0, 0.5, 0.5], ["O", "1b", 0.5, 0, 0], ["O", "1d", 0.5, 0, 0.5], ["O", "1f", 0.5, 0.5, 0], ["O", "1h", 0.5, 0.5, 0.5], ["O", "2m", 0, 0.2497, 0], ["O", "2n", 0, 0.2558, 0.5], ["O", "2q", 0, 0, 0.2427], ["O", "2r", 0, 0.5, 0.2415], ["O", "4v", 0.5, 0.2496, 0.251]], "relaxed_in": "r²SCAN+U (U = 1.7 eV on Mn and 2.5 eV on Fe)", "starting_structure": "a calculated one from the Materials Project"}, "ground_state": {"method": "r²SCAN+U", "program": "dft", "energy_above_hull_meV_per_atom": 13, "band_gap_eV": 3.07, "magnetic_order": "antiferromagnetic"}, "notes_on_the_results": {"notes": ["With 2% less and more volume (steps of 0.02 in ln V), and the shape and atoms relaxed, in the same magnetic order, the pressure changes by +3.45 and −3.18 GPa, which is a bulk modulus of 166 GPa. Each 1% of volume changes a by 0.34%, b by 0.32% and c by 0.34%.", "The r²SCAN+U gap changes by +129 meV when squeezed and by −123 meV when stretched, so dE/d ln V is −6.30 eV and dE/dP is 38.0 meV per GPa.", "The least direct gap is given no slope, since the cell folds the bands of a smaller one.", "The integral of the spin density's size, which is 0.27 μB per atom, changes by −0.17% when squeezed and by +0.16% when stretched, so d ln m/d ln V is 0.08.", "The remaining notes are on the crystal's structure and ground state.", "The lowest calculated mixture of competing phases rests on the fitted energy of Fe, with which that metal's compounds are usually off by 0.1 eV for each of its atoms, and seldom by over 0.3. Alloys and other metal-rich compounds of Fe are left out in r²SCAN+U, and one of them might lower the mixture."]}, "run_times": {"this_property": ["r²SCAN+U relaxation in a fixed cell, 6 runs (64 atoms, 72 k-points, spin-polarised): from 44 s (2 steps) to 76 s (4 steps) on 16 vCPUs (AMD EPYC), summing to 6.1 min.", "r²SCAN+U single point with band energies, 3 runs (64 atoms, 72 k-points, bands at 40 k-points, spin-polarised): 73 to 79 s each on 16 vCPUs (AMD EPYC), summing to 3.8 min.", "Together these used 2.6 vCPU-hours."]}}